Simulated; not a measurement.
{"formula": "BaSnS3", "space_group": "C2/c", "property": "effective masses", "method": {"name": "r²SCAN+rVV10 without spin–orbit coupling or phonons, as the bare bands' conductivity masses, averaged over each edge's carriers at 300 K", "program": "The DFT code and BoltzTraP2 26.3.1", "known_error": "In our tests against HSE06 with spin–orbit coupling, r²SCAN's mean masses were 8% off for the electrons of 12 semiconductors and 13% off for the holes of nine, which were mostly too light."}, "notes": ["A carrier's mass is the harmonic mean over directions.", "The distance to the next band is the least at one k-point, among the states within 0.1 eV of the edge.", "Coordinates of k are in the reciprocal axes of the conventional cell.", "The remaining notes are on the crystal's structure and ground state.", "The gap in r²SCAN+rVV10 is typically 20 to 30% too narrow, by our tests."], "caution": "The crystal's structure or ground state is in some doubt; see the notes after the results.", "values": {"electron_mass_mₑ": 0.96, "electron_masses_by_direction_mₑ": {"at 12° from c": 0.57, "at 12° from the normal to the bc plane": 1.3, "along b": 1.7}, "electron_density_of_states_mass_mₑ": 1.6, "effective_density_of_conduction_states_at_300_K_per_cm3": 5.1e+19, "conduction_bottom_at": "near k = (0.54, 0, 0)", "distance_to_the_next_conduction_band_eV": 1.61, "hole_mass_mₑ": 0.79, "hole_masses_by_direction_mₑ": {"along b": 0.37, "at 2° from [10−1]": 1.1, "at 5° from [101]": 4.2}, "hole_density_of_states_mass_mₑ": 1.2, "effective_density_of_valence_states_at_300_K_per_cm3": 3.5e+19, "valence_top_at": "Γ", "distance_to_the_next_valence_band_eV": 0.07}, "structure": {"cell": {"a": 6.785, "b": 11.913, "c": 6.452, "beta": 100.75}, "sites": [["Ba", "4e", 0, 0.3254, 0.25], ["Sn", "4a", 0, 0, 0], ["S", "4e", 0, 0.8316, 0.25], ["S", "8f", 0.2407, 0.4179, 0.6836]], "relaxed_in": "r²SCAN+rVV10", "starting_structure": "a calculated one from the Open Quantum Materials Database"}, "ground_state": {"method": "r²SCAN+rVV10", "program": "dft", "energy_above_hull_meV_per_atom": 60, "magnetic_order": "none"}, "notes_on_the_results": {"notes": ["The remaining notes are on the crystal's structure and ground state.", "The crystal lies 60 meV per atom above another structure of this formula, one from the Materials Project in space group Pnma."]}, "run_times": {"this_property": ["r²SCAN+rVV10 single point with band energies, 6 runs (10 atoms, 36 k-points): from 7 s (bands at 64 k-points) to 16 s (bands at 320 k-points) on 16 vCPUs (AMD EPYC), summing to 68 s.", "r²SCAN+rVV10 single point with band energies (10 atoms, 36 k-points, bands at 1 k-point): 7 s on 4 vCPUs (AMD EPYC).", "BoltzTraP2, band interpolation and Boltzmann transport (10 atoms, 5 bands, 704 irreducible k-points): 30 s on 4 vCPUs (AMD EPYC).", "Together these used 21 vCPU-minutes."]}}